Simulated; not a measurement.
{"formula": "Na4CuMo3O12", "space_group": "P-1", "property": "Bader charges", "method": {"name": "r²SCAN+U (U = 3 eV on Cu and 2.7 eV on Mo), with Bader's analysis of the density", "program": "our DFT code", "known_error": "In our tests on over 100 crystals, our DFT code's and VASP's mean charges of an element differed by 0.01 e in the median, and by about 0.3 e at most, in perchlorates, where our DFT code's match a calculation with all the electrons."}, "notes": ["Sites are numbered by element in the order of the structure's list, and are given only where an element's atoms differ by 0.05 e or more.", "A Bader charge is not an oxidation state: in a salt it's usually smaller, and in an alloy it also counts how the atoms share the space.", "Our own script averages the atoms' charges, and gives any maximum of the density on a bond between two like atoms of a non-metal or metalloid to those atoms.", "The remaining notes are on the crystal's structure and ground state.", "In our tests on ten oxides and oxychlorides of divalent Cu, the gap in r²SCAN with a U missed measured ones by 0.4 eV on average, and was from 1.0 too narrow to 0.4 too wide.", "r²SCAN+U can choose the wrong magnetic order, or give one to a crystal that really has none."], "structure": {"cell": {"a": 9.321, "b": 10.224, "c": 12.946, "alpha": 105.21, "beta": 93.14, "gamma": 106.28}, "sites": [["Na", "1a", 0, 0, 0], ["Na", "1g", 0, 0.5, 0.5], ["Na", "2i", -0.0057, 0.2462, 0.2589], ["Na", "2i", 0.1248, 0.9115, 0.4675], ["Na", "2i", 0.2219, 0.0088, 0.2367], ["Na", "2i", 0.2281, 0.516, 0.739], ["Na", "2i", 0.4411, 0.9995, 0.8754], ["Na", "2i", 0.4806, 0.6383, 0.1072], ["Na", "2i", 0.518, 0.1127, 0.6411], ["Cu", "2i", 0.1414, 0.4237, 0.9641], ["Cu", "2i", 0.4651, 0.5147, 0.3744], ["Mo", "2i", 0.1664, 0.1427, 0.7549], ["Mo", "2i", 0.1671, 0.6245, 0.2433], ["Mo", "2i", 0.1923, 0.7524, 0.9853], ["Mo", "2i", 0.23, 0.2852, 0.4756], ["Mo", "2i", 0.3814, 0.278, 0.1178], ["Mo", "2i", 0.3897, 0.7709, 0.5974], ["O", "2i", -0.0009, 0.7337, 0.0033], ["O", "2i", 0.0381, 0.2694, 0.4776], ["O", "2i", 0.0456, 0.0174, 0.807], ["O", "2i", 0.0415, 0.5072, 0.2996], ["O", "2i", 0.1114, 0.0928, 0.6154], ["O", "2i", 0.121, 0.5635, 0.0978], ["O", "2i", 0.1584, 0.3191, 0.8184], ["O", "2i", 0.1617, 0.7986, 0.2951], ["O", "2i", 0.204, 0.1808, 0.1405], ["O", "2i", 0.2136, 0.8484, 0.8908], ["O", "2i", 0.2189, 0.6762, 0.6311], ["O", "2i", 0.2457, 0.5943, 0.9263], ["O", "2i", 0.2466, 0.1158, 0.4193], ["O", "2i", 0.2706, 0.3886, 0.3823], ["O", "2i", 0.3096, 0.8555, 0.1064], ["O", "2i", 0.3251, 0.3732, 0.6125], ["O", "2i", 0.3556, 0.1415, 0.78], ["O", "2i", 0.3557, 0.8773, 0.5171], ["O", "2i", 0.3571, 0.6309, 0.2745], ["O", "2i", 0.3608, 0.39, 0.0365], ["O", "2i", 0.4675, 0.1572, 0.0468], ["O", "2i", 0.4751, 0.6455, 0.5202], ["O", "2i", 0.4919, 0.1079, 0.2868], ["O", "2i", 0.4987, 0.3863, 0.2427]], "relaxed_in": "r²SCAN+U (U = 3 eV on Cu and 2.7 eV on Mo)", "starting_structure": "a measured one from the Crystallography Open Database"}, "values": {"mean_charges_e": {"Na": 0.9, "Cu": 1.31, "Mo": 2.75, "O": -1.1}, "charges_of_unlike_sites_e": {"O1": -1.08, "O2": -1.07, "O3": -1.09, "O4": -1.09, "O5": -1.07, "O6": -1.14, "O7": -1.11, "O8": -1.06, "O9": -1.09, "O10": -1.05, "O11": -1.09, "O12": -1.12, "O13": -1.06, "O14": -1.08, "O15": -1.07, "O16": -1.11, "O17": -1.15, "O18": -1.11, "O19": -1.11, "O20": -1.14, "O21": -1.07, "O22": -1.14, "O23": -1.09, "O24": -1.11}, "mean_basin_volumes_Å3": {"Na": 8.9, "Cu": 9.4, "Mo": 10.8, "O": 17.1}}, "ground_state": {"method": "r²SCAN+U", "program": "our DFT code", "energy_above_hull_meV_per_atom": 13, "magnetic_order": "antiferromagnetic"}, "run_times": {"this_property": ["Our DFT code, r²SCAN+U single point with Bader charges (80 atoms, 48 k-points, spin-polarised): 11 min on 32 vCPUs (Intel Xeon)."]}}